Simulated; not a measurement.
{"formula": "Cu2GaAlO4", "space_group": "P-3m1", "property": "point defect", "of": {"defect": "Cu on Ga's site"}, "method": {"name": "HSE06 supercell at one k-point, with the atoms held where r²SCAN left them after a search in PBEsol, and corrected for its size", "program": "VASP 6.6.1, with our DFT code for the band gap and the permittivities, and pydefect 0.10.1 for the correction"}, "notes": ["Charges from 0 to −4 were calculated, in a supercell of 96 atoms whose images lie 10.1 Å apart. There, at one mean-value k-point, away from Γ, VASP relaxed 19 defect structures with PBEsol, and then, with r²SCAN, the best at each charge that the defect held. A relaxation stops, often at its first step in the second functional, once it is predicted to gain under 4 meV more in the first or 8 meV in the second, and that gain is counted. One that runs out of steps may have up to 50 meV left. The size correction (after Kumagai and Oba) uses a static permittivity of 6.8 to 10.7 by axis.", "Each charge's spin was chosen at a k-point that splits degenerate levels, and in PBEsol unless another came close there, so a higher one may be the true one. Only the nearest neighbours are listed, so longer bonds may be left out.", "The remaining notes are on the crystal's structure and ground state.", "r²SCAN binds monovalent Cu in oxides too weakly against divalent Cu and the metal, by about 0.1 eV for each Cu atom in our test against measurement. So it makes Cu₂O unstable against CuO and Cu, though the real one is stable.", "r²SCAN puts Cu's and Ag's filled d levels too high, so such a compound's gap is typically 0.8 to 1.5 eV too narrow, and can close."], "caution": "Some of these results are doubtful; see the notes after them.", "structure": {"cell": {"a": 2.905, "c": 11.375}, "sites": [["Cu", "2d", "1/3", "2/3", 0.2534], ["Ga", "1a", 0, 0, 0], ["Al", "1b", 0, 0, 0.5], ["O", "2d", "1/3", "2/3", 0.0905], ["O", "2d", "1/3", "2/3", 0.4167]], "relaxed_in": "r²SCAN", "starting_structure": "a calculated one from the Open Quantum Materials Database"}, "values": {"host_band_gap_eV": 2.89, "stable_charges": [0, -1], "further_charges_may_be_stable": true, "transition_levels": [{"charges": "0/-1", "above_valence_band_eV": 0.56, "below_conduction_band_eV": 2.33}]}, "ground_state": {"method": "r²SCAN", "program": "our DFT code", "energy_above_hull_meV_per_atom": 10, "magnetic_order": "none"}, "notes_on_the_results": {"notes": ["VASP then ran HSE06 on three of the defect's structures and on the perfect cell, with the atoms held. Those are the states that were stable in r²SCAN or might become so, with any other spin that lay lowest in PBEsol but that neither of the two could hold, and the hybrid hasn't tested any other charge. The valence-band top is the perfect cell's highest level, moved by r²SCAN's step from its k-point to the true top, and the gap of 2.9 eV is HSE06's by our DFT code.", "As the Fermi level rises through the gap, the defect's charge goes from 0 to −1. (0/−1) lies 0.56 eV above the valence-band top and 2.33 eV below the conduction-band bottom. No positive state was found to be stable in the gap.", "Counting from the valence-band top, the study from r²SCAN's energies, in the same gap, has (0/−1) at 1.42 eV.", "At a charge of −1, with one unpaired electron and 74% of the atoms' spin on one Cu, it has 6 O at 1.99 to 2.16 Å, where Ga had 6 O at 1.97 Å. At a charge of 0, with two unpaired electrons and 46% of the atoms' spin on one Cu, it has 6 O at 2.00 Å, where Ga had 6 O at 1.97 Å.", "Where Cu has a partly filled d or f shell, its levels are less sure, since its structures and spins come from semilocal functionals, and a hybrid too can misplace such a shell. No run was made at a positive charge, since the search stops where PBEsol shows no level of the defect's own for more holes, so such a state isn't ruled out.", "HSE06 often makes so wide a gap too narrow, by a few tenths of an eV or, in the widest, by over 2 eV, so levels may lie further from one edge or both than is given, and one just inside the true gap may be missed."], "on_the_method": {"known_error": "This sort of defect wasn't checked systematically, but donors' levels deeper than 0.1 eV were 0.3 eV from measured ones on average, and anion vacancies' 0.5 eV."}}, "run_times": {"this_property": ["Our DFT code, r²SCAN single point (8 atoms, 128 k-points): 5 s on 4 vCPUs (AMD EPYC).", "Our DFT code, HSE06 single point with band energies (8 atoms, 128 k-points, bands at 3 k-points): 24 s on 16 vCPUs (AMD EPYC).", "Our DFT code, r²SCAN single point with band energies (8 atoms, 300 k-points, bands at 4 k-points): 7 s on 4 vCPUs (AMD EPYC).", "Our DFT code, r²SCAN DFPT Γ-point phonons, permittivity and Born charges with their ground state (8 atoms, 225 k-points, further k-points of its own for the field's response): 20 s on 16 vCPUs (AMD EPYC).", "pydefect, finite-size charge corrections, 18 runs: 2 to 3 s each on 4 vCPUs (AMD EPYC), summing to 50 s.", "Its runs, timed or not, include those on the perfect crystal, and the semilocal search for the defect's structures."]}}